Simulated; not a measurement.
{"formula": "KClO3", "space_group": "Pnma", "property": "orbital make-up of the electronic states", "method": {"name": "r²SCAN, with Löwdin's projections of the states", "program": "our DFT code", "known_error": "In our tests on 61 crystals, our DFT code and VASP agreed within 0.05 eV on a centre and 1 point on a share nine times in ten, but another choice of orbitals often changes a share by 10 to 60% of itself, and typically moves a centre by 0.1 eV, or by 0.3 for an early metal's d and 0.7 for a metal's p."}, "notes": ["Our DFT code projects the states on free atoms' orbitals, made orthogonal by Löwdin's method, and our own script averages over energy, so counts and shares are approximate.", "A shell's centre is the mean energy of the middle 80% of its filled states, over all its element's atoms, and its marks are the means around their 10% and 90% points. Its count includes its share of the bonds, so a formally empty shell has one too.", "What a shell has below the lowest energy that is counted, as in the 2s bands of N, O and F, is left out, so its count can be short.", "Energies are from the valence-band top, and states are counted down to −12 eV, or −17 for K 3p. A shell may have gaps between its marks, so its centre is a mean and needn't be a level. Weight in a distant band can pull a mark far out, and the centre too.", "The shares of the highest filled and the lowest empty state are means over any states that are degenerate with them. Those within 0.3 eV can differ, since a flatter band nearby can outweigh that state.", "The rest of the states lies in shells that aren't named, such as most elements' outer s, or in no orbital, as between the atoms. Most metals' empty p shells aren't projected on, so their neighbours' counts and shares take in part of that weight.", "The remaining notes are on the crystal's structure and ground state.", "The gap in r²SCAN is typically 20 to 30% too narrow, by our tests."], "values": {"filled_shells": {"K 3p": {"electrons_per_atom": 6.0, "centre_eV": -10.77, "lower_mark_eV": -11.1, "upper_mark_eV": -10.5}, "Cl 3p": {"electrons_per_atom": 2.4, "centre_eV": -6.53, "lower_mark_eV": -8.8, "upper_mark_eV": -2.2}, "O 2p": {"electrons_per_atom": 4.8, "centre_eV": -2.46, "lower_mark_eV": -6.9, "upper_mark_eV": -0.2}}, "shares_within_0.3_eV_of_the_valence_band_top_percent": {"O 2p": 79, "Cl 3p": 9, "the rest": 12}, "shares_within_0.3_eV_of_the_conduction_band_bottom_percent": {"Cl 3p": 42, "O 2p": 33, "the rest": 25}, "shares_of_the_highest_filled_state_percent": {"O 2p": 74, "Cl 3p": 13, "the rest": 14}, "shares_of_the_lowest_empty_state_percent": {"Cl 3p": 42, "O 2p": 32, "the rest": 25}}, "structure": {"cell": {"a": 13.143, "b": 5.571, "c": 4.654}, "sites": [["K", "4c", 0.1447, 0.25, 0.0177], ["Cl", "4c", 0.4129, 0.25, 0.9738], ["O", "4c", 0.4409, 0.25, 0.6631], ["O", "8d", 0.1527, 0.5351, 0.5212]], "relaxed_in": "r²SCAN", "starting_structure": "a calculated one from the Materials Project"}, "ground_state": {"method": "r²SCAN", "program": "our DFT code", "energy_above_hull_meV_per_atom": 105, "magnetic_order": "none"}, "notes_on_the_results": {"notes": ["The highest energy at which K 3p holds most of the states is −10.38 eV, and the next band begins 3.10 eV above that."]}, "run_times": {"this_property": ["Our DFT code, r²SCAN single point with density of states (20 atoms, 90 k-points, 600-point k-mesh for the density of states): 23 s on 16 vCPUs (AMD EPYC)."]}}